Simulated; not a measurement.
{"formula": "HfNTe", "space_group": "Pmmn", "property": "one free layer's structure and bands, and the energy to peel it off the crystal", "method": {"name": "r²SCAN+rVV10", "program": "dft", "known_error": "In our tests its exfoliation energies lay within the wide scatter of measurements for three crystals and 35% under the one measurement for a fourth, and of gapless layers only graphene has been compared, whose work function it put 0.3 eV too low."}, "notes": ["The layer's values leave out spin–orbit coupling.", "The shortest contact between the crystal's layers is Te–Te.", "The layer was relaxed with about 14 Å of vacuum between its images, keeping its symmetry, and wasn't tested for distortions or unstable vibrations. Its cell is converged to about 0.3% by its stress, with any steps made between relaxations in fixed cells.", "The space group and the ground state are the bulk crystal's, as are the sizes of the errors in the later notes, though their warnings about the method hold for the layer too."], "values": {"exfoliation_energy_meV_per_Å2": 17.6, "exfoliation_energy_meV_per_atom": 41, "layer_band_gap_eV": 0.0, "layer_states_at_fermi_level_per_eV_per_atom": 0.26, "layer_work_function_eV": 5.74, "layer_magnetic_order": "none", "layer_thickness_between_outermost_nuclei_Å": 6.75, "layer_strain_when_freed_percent": 0.0, "layer_spacing_in_the_crystal_Å": 10.09, "shortest_contact_between_layers_Å": 4.27}, "structure": {"free_layer": {"layer_group_in_its_standard_setting": "pmmn", "cell": {"a": 3.395, "b": 4.097, "gamma": 90.0}, "columns": ["element", "x", "y", "height_Å"], "atoms": [["Hf", 0.75, 0.75, -0.885], ["Hf", 0.25, 0.25, 0.885], ["N", 0.75, 0.25, -0.329], ["N", 0.25, 0.75, 0.329], ["Te", 0.25, 0.75, -3.375], ["Te", 0.75, 0.25, 3.375]], "relaxed_in": "r²SCAN+rVV10"}, "bulk_crystal": {"origin_choice": 2, "cell": {"a": 3.395, "b": 4.097, "c": 10.091}, "sites": [["Hf", "2a", 0.25, 0.25, 0.0878], ["N", "2b", 0.25, 0.75, 0.0327], ["Te", "2b", 0.25, 0.75, 0.6654]], "relaxed_in": "r²SCAN+rVV10", "starting_structure": "a calculated one from the Alexandria database"}}, "ground_state": {"method": "r²SCAN+rVV10", "program": "dft", "energy_above_hull_meV_per_atom": 90, "magnetic_order": "none"}, "run_times": {"this_property": ["r²SCAN+rVV10 single point, 5 runs (6 atoms): from 13 s (224 k-points, spin-polarised, cell with vacuum) to 24 s (1,568 k-points) on 16 vCPUs (Intel Xeon), summing to 85 s.", "r²SCAN+rVV10 single point, 2 runs (6 atoms, 224 k-points, cell with vacuum): 24 to 46 s each on 4 vCPUs (Intel Xeon).", "r²SCAN+rVV10 relaxation in a fixed cell, 3 runs (6 atoms, 224 k-points, cell with vacuum): from 8 s (5 steps) to 23 s (4 steps) on 16 vCPUs (Intel Xeon), summing to 52 s.", "r²SCAN+rVV10 single point with band energies (6 atoms, 224 k-points, bands at 174 k-points, cell with vacuum): 25 s on 16 vCPUs (Intel Xeon).", "Together these used 48 vCPU-minutes."]}}